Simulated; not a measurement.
{"material": "amorphous SiO₂/largely crystalline HfO₂ with an oxide layer of 75% Ho and 25% Ba", "family": "dipole layers between amorphous silica and largely crystalline hafnia", "design": {"dopant": "Ba", "codopant": "Ho", "share": 75}, "added_cations_1e14_per_cm2": {"Ba": 1.81, "Ho": 5.44}, "method": "Learned potentials made this structure. NEP89 quenched the two films, and PET-MAD relaxed them, and then, with every mass set to 25 u, melted the middle of the stack at 5000 K, held it at 3200 K for 4.5 ps, cooled it to 1400 K in 9 ps and then to 100 K, and relaxed it. r²SCAN in our DFT code at 500 eV (PAW, Γ point, dipole correction) then relaxed it for up to 12 steps, towards 0.12 eV/Å. Atoms tagged 0 stayed where the potentials put them, and those tagged 2 moved as one body. The undoped stacks' and crystalline oxides' values were calculated beforehand in our DFT code, with the same PAW files. A threshold shift is the vacuum step of a blank, which is the same stack with a layer of HfO₂, less this stack's. The learned potential is poor for open 4f shells, so it melted Y in place of Ho, and only the DFT relaxation tells the two apart. There Ho is trivalent, with its 4f electrons held in the core, so their levels are left out of the gap.", "check_against_measurements": "This method missed its check: for six elements, differences between mean shifts were 0.32 V off, where 0.25 was allowed and predicting no change gives 0.44. That supports a large change's direction, and not its size. The other quantities are unchecked. No measured shift was compared for Ba. No measured shift was compared for Ho.", "limits": "There is no silicon channel, gate metal or fixed charge, and the layer was put at the interface by hand. The potentials have no explicit long-range electrostatics. PET-MAD's energies favour large dipoles more than r²SCAN's do, so it probably exaggerates differences between layers. The slab's free faces can set its gap. The melt's height is fixed by an assumed volume for each oxide, which the added thickness mostly repeats.", "note": "This is one small glass. Its step scatters from glass to glass by 0.6 to 1.2 V, depending on the layer, so only the mean of many is a prediction. A state's shares are as our DFT code divides it among the atoms, and another division would give other shares.", "caution": "Some of these results are doubtful; see the notes after them.", "zero_of_the_shifts": "The blank only adds HfO₂ to HfO₂, which should shift nothing, yet its vacuum step lies 0.26 ± 0.05 V from that of the stack with no layer, for an unknown cause. So the zero of these shifts is unsure by about that much, and those from the blank were mostly more negative than the measured ones.", "threshold_shift_of_all_cells_V": {"mean": -0.553, "standard_error": 0.078, "cells": 128, "mean_from_the_stack_with_no_layer": -0.289}, "r2SCAN": {"vacuum_step_hafnia_less_silica_eV": -0.171, "slab_gap_eV": 4.042, "highest_filled_state_shares": {"O": 0.93, "Si": 0.0, "Hf": 0.03, "Ho": 0.02, "Ba": 0.01}, "lowest_empty_state_shares": {"O": 0.69, "Si": 0.23, "Hf": 0.01, "Ho": 0.02, "Ba": 0.05}, "threshold_shift_V": -1.469, "largest_force_left_eV_per_angstrom": 0.097, "dopants": {"Ba": {"effective_coordination_number": 5.79, "oxygen_bond_angstrom": 2.695, "share_of_its_oxygens_on_Si": 0.58, "share_of_its_oxygens_on_Hf": 0.33}, "Ho": {"effective_coordination_number": 5.43, "oxygen_bond_angstrom": 2.242, "share_of_its_oxygens_on_Si": 0.32, "share_of_its_oxygens_on_Hf": 0.68}}, "Si_O_Si_bridges": 44, "oxygens_on_one_Si": 8, "O_O_bonds": 0}, "HSE06_on_that_structure": {"vacuum_step_hafnia_less_silica_eV": -0.244, "slab_gap_eV": 4.994}, "structure_from_the_learned_potentials": {"cell_angstrom": [10.5, 10.5, 29.0], "elements": "O O Si O Si O Si O O O O Si O Si O O Si O O O O O O Si O O O O Si O O O Si Si Si O O Si O O Si O Si O O Si Si O O Si O Si Si O Si Si O O O O O O O O O O O Si O O Si Si O O Hf Hf O O O Hf Hf O O O O Hf Hf O Hf O Hf Hf O O O O O O O Hf Hf O O O O O O O O O Hf Hf O O O Hf Hf O O Hf O Hf O O O O Hf O Hf Hf O Hf Hf O O O O O Hf O Hf O O O O Ho O Ho Ho Ho O O O Ho O Ho O O O Ba Ba O O", "tags": "0000110011101101010100000011000010000101101100111010111101000110010010101112212211121221222121112122111121111221121212222122211122211222121212211111111111111111111", "positions_angstrom": [[2.664, 7.051, 7.566], [5.564, 3.476, 8.038], [6.219, 0.589, 7.068], [2.446, 10.055, 8.978], [5.898, 8.752, 13.427], [8.217, 0.341, 10.634], [6.163, 3.412, 6.537], [1.375, 8.033, 5.533], [6.687, 10.185, 13.349], [6.779, 6.854, 10.121], [0.234, 6.562, 12.376], [8.824, 4.387, 7.355], [2.01, 6.552, 15.64], [5.183, 2.487, 11.563], [7.292, 1.156, 8.18], [8.832, 3.083, 11.651], [5.41, 6.345, 6.044], [4.23, 7.394, 9.763], [6.736, 7.254, 5.734], [0.112, 10.427, 9.862], [0.376, 8.959, 7.785], [8.032, 5.595, 8.035], [9.531, 3.603, 8.595], [0.558, 3.048, 8.617], [3.46, 4.846, 8.616], [6.916, 9.828, 6.333], [4.192, 1.683, 12.513], [5.908, 1.445, 10.512], [0.179, 8.973, 6.186], [4.008, 6.889, 5.35], [3.392, 2.081, 8.638], [5.607, 4.732, 5.72], [10.438, 2.732, 11.679], [7.649, 8.38, 6.525], [3.836, 6.4, 8.493], [9.908, 4.815, 6.215], [5.872, 1.86, 6.071], [9.661, 10.424, 11.148], [5.21, 6.528, 7.642], [1.158, 8.113, 10.288], [7.83, 3.256, 12.944], [7.77, 8.082, 8.136], [5.673, 8.021, 10.317], [9.368, 6.935, 10.017], [9.162, 8.438, 5.888], [3.307, 0.58, 8.015], [8.04, 6.82, 9.102], [9.71, 8.949, 11.817], [10.388, 1.07, 12.08], [0.934, 4.253, 6.109], [0.568, 3.423, 12.962], [4.21, 3.451, 8.901], [6.899, 0.471, 9.722], [7.85, 1.957, 13.964], [1.025, 9.307, 9.182], [7.213, 0.57, 14.64], [0.987, 2.714, 5.488], [4.488, 3.52, 10.501], [1.383, 4.032, 7.638], [1.86, 5.415, 5.476], [4.829, 0.07, 7.764], [0.765, 2.893, 10.247], [6.297, 3.38, 12.4], [2.594, 0.757, 6.56], [7.766, 3.491, 6.556], [2.964, 3.486, 15.154], [0.278, 0.039, 5.68], [2.464, 6.873, 5.946], [6.155, 9.478, 9.725], [0.528, 1.597, 7.869], [10.352, 7.529, 11.2], [1.073, 1.298, 6.339], [10.073, 5.364, 18.053], [2.075, 5.128, 17.754], [8.848, 5.445, 19.585], [2.4, 8.737, 23.23], [0.93, 8.74, 21.836], [5.437, 8.305, 11.892], [8.9, 8.748, 21.629], [2.402, 1.735, 23.229], [8.821, 8.752, 19.46], [10.123, 10.448, 19.905], [10.022, 7.099, 20.044], [1.254, 10.488, 23.65], [10.034, 1.687, 17.828], [2.401, 5.233, 23.227], [10.318, 3.486, 22.114], [2.115, 3.499, 19.73], [7.654, 5.239, 23.214], [3.699, 6.986, 23.6], [5.064, 6.988, 22.124], [3.279, 1.805, 19.471], [3.698, 10.486, 23.605], [7.563, 7.123, 19.666], [9.942, 8.614, 17.7], [4.726, 8.64, 17.849], [8.901, 1.738, 21.632], [4.666, 1.629, 17.926], [0.933, 5.236, 21.831], [5.062, 10.487, 22.126], [3.222, 5.255, 19.58], [7.248, 8.886, 17.851], [4.901, 10.441, 19.947], [9.761, 3.469, 19.848], [3.646, 8.741, 21.644], [5.44, 3.826, 16.169], [2.263, 6.947, 19.77], [4.742, 3.431, 19.894], [0.272, 3.816, 16.009], [6.176, 8.739, 21.83], [5.065, 3.486, 22.123], [0.655, 3.501, 17.948], [7.188, 1.95, 18.361], [6.178, 1.736, 21.837], [7.14, 4.793, 18.789], [10.319, 6.988, 22.112], [3.357, 8.595, 19.486], [8.951, 6.991, 23.582], [6.508, 10.485, 23.648], [7.653, 8.739, 23.215], [8.904, 5.24, 21.629], [6.105, 7.001, 18.316], [1.254, 3.488, 23.65], [8.949, 10.49, 23.592], [3.65, 1.734, 21.643], [2.393, 10.448, 19.492], [3.443, 5.06, 16.171], [9.966, 6.876, 15.645], [7.656, 1.736, 23.22], [10.316, 10.49, 22.117], [3.698, 3.483, 23.599], [6.124, 0.073, 18.369], [8.882, 1.573, 19.48], [6.178, 5.239, 21.829], [6.509, 3.491, 23.645], [1.256, 6.985, 23.645], [4.818, 7.031, 20.004], [8.949, 3.489, 23.585], [0.715, 6.868, 17.253], [3.65, 5.234, 21.643], [5.846, 3.491, 18.123], [0.932, 1.739, 21.835], [6.51, 6.989, 23.643], [7.607, 10.444, 19.753], [8.264, 4.545, 13.83], [6.491, 5.538, 14.944], [8.52, 10.35, 15.279], [0.116, 5.267, 14.239], [8.353, 8.264, 15.971], [3.881, 1.678, 15.792], [7.159, 6.496, 16.678], [4.432, 9.064, 14.048], [2.084, 8.412, 17.687], [3.443, 8.395, 15.878], [2.137, 2.002, 17.678], [1.056, 10.428, 17.812], [2.384, 10.481, 15.747], [4.582, 6.454, 15.35], [4.597, 5.387, 18.017], [3.094, 10.078, 12.073], [0.084, 1.602, 14.903], [6.02, 0.708, 15.743], [6.864, 7.69, 14.166]]}, "structure_after_r2SCAN": {"cell_angstrom": [10.5, 10.5, 29.0], "elements": "O O Si O Si O Si O O O O Si O Si O O Si O O O O O O Si O O O O Si O O O Si Si Si O O Si O O Si O Si O O Si Si O O Si O Si Si O Si Si O O O O O O O O O O O Si O O Si Si O O Hf Hf O O O Hf Hf O O O O Hf Hf O Hf O Hf Hf O O O O O O O Hf Hf O O O O O O O O O Hf Hf O O O Hf Hf O O Hf O Hf O O O O Hf O Hf Hf O Hf Hf O O O O O Hf O Hf O O O O Ho O Ho Ho Ho O O O Ho O Ho O O O Ba Ba O O", "tags": "0000110011101101010100000011000010000101101100111010111101000110010010101112212211121221222121112122111121111221121212222122211122211222121212211111111111111111111", "positions_angstrom": [[2.664, 7.051, 7.566], [5.564, 3.476, 8.038], [6.219, 0.589, 7.068], [2.446, 10.055, 8.978], [6.054, 8.853, 13.227], [8.204, 0.38, 10.612], [6.163, 3.412, 6.537], [1.375, 8.033, 5.533], [6.89, 10.256, 13.136], [6.761, 6.869, 10.108], [0.249, 6.567, 12.281], [8.824, 4.387, 7.355], [1.897, 6.628, 15.358], [5.235, 2.509, 11.543], [7.292, 1.156, 8.18], [8.857, 3.122, 11.471], [5.41, 6.345, 6.044], [4.218, 7.414, 9.729], [6.736, 7.254, 5.734], [0.074, 10.434, 9.811], [0.376, 8.959, 7.785], [8.032, 5.595, 8.035], [9.531, 3.603, 8.595], [0.558, 3.048, 8.617], [3.46, 4.846, 8.616], [6.916, 9.828, 6.333], [4.355, 1.762, 12.648], [5.86, 1.413, 10.493], [0.179, 8.973, 6.186], [4.008, 6.889, 5.35], [3.392, 2.081, 8.638], [5.607, 4.732, 5.72], [10.447, 2.75, 11.59], [7.649, 8.38, 6.525], [3.836, 6.4, 8.493], [9.908, 4.815, 6.215], [5.872, 1.86, 6.071], [9.647, 10.442, 11.113], [5.21, 6.528, 7.642], [1.161, 8.133, 10.265], [7.903, 3.317, 12.791], [7.77, 8.082, 8.136], [5.662, 8.059, 10.235], [9.371, 6.947, 9.972], [9.162, 8.438, 5.888], [3.307, 0.58, 8.015], [8.03, 6.82, 9.098], [9.69, 8.963, 11.763], [10.386, 1.102, 12.002], [0.934, 4.253, 6.109], [0.561, 3.485, 12.833], [4.21, 3.451, 8.901], [6.898, 0.476, 9.705], [7.981, 2.035, 13.802], [1.023, 9.327, 9.178], [7.429, 0.615, 14.448], [0.987, 2.714, 5.488], [4.461, 3.501, 10.505], [1.383, 4.032, 7.638], [1.86, 5.415, 5.476], [4.829, 0.07, 7.764], [0.835, 2.898, 10.205], [6.359, 3.451, 12.273], [2.594, 0.757, 6.56], [7.766, 3.491, 6.556], [2.787, 3.393, 14.818], [0.278, 0.039, 5.68], [2.464, 6.873, 5.946], [6.192, 9.483, 9.622], [0.528, 1.597, 7.869], [10.35, 7.556, 11.148], [1.073, 1.298, 6.339], [9.957, 5.427, 17.735], [1.932, 5.017, 17.279], [8.584, 5.493, 19.132], [2.084, 8.797, 22.764], [0.613, 8.8, 21.37], [5.39, 8.434, 11.772], [8.584, 8.808, 21.163], [2.085, 1.795, 22.763], [8.462, 8.787, 19.056], [9.783, 10.514, 19.498], [9.716, 7.158, 19.616], [0.938, 10.548, 23.184], [9.685, 1.752, 17.456], [2.084, 5.293, 22.761], [10.001, 3.546, 21.648], [1.881, 3.532, 19.304], [7.338, 5.299, 22.748], [3.382, 7.046, 23.134], [4.747, 7.048, 21.658], [3.032, 1.794, 18.961], [3.381, 10.546, 23.139], [7.252, 7.144, 19.254], [9.713, 8.618, 17.428], [4.477, 8.639, 17.353], [8.584, 1.798, 21.166], [4.388, 1.703, 17.324], [0.616, 5.296, 21.365], [4.745, 10.547, 21.66], [3.004, 5.273, 19.074], [6.999, 8.911, 17.417], [4.59, 10.525, 19.385], [9.476, 3.533, 19.436], [3.33, 8.801, 21.178], [5.312, 3.886, 15.621], [1.949, 7.002, 18.964], [4.47, 3.507, 19.379], [0.063, 3.835, 15.709], [5.86, 8.799, 21.364], [4.748, 3.547, 21.658], [0.41, 3.526, 17.632], [6.881, 2.055, 17.969], [5.862, 1.796, 21.371], [6.897, 4.844, 18.284], [10.003, 7.048, 21.646], [3.111, 8.698, 18.969], [8.635, 7.051, 23.116], [6.192, 10.546, 23.182], [7.337, 8.799, 22.75], [8.588, 5.3, 21.163], [5.858, 7.034, 17.855], [0.937, 3.548, 23.184], [8.633, 10.55, 23.126], [3.334, 1.794, 21.177], [2.081, 10.466, 19.214], [3.284, 5.056, 15.672], [9.864, 6.9, 15.429], [7.339, 1.796, 22.754], [9.999, 10.55, 21.651], [3.382, 3.543, 23.134], [5.895, 0.167, 17.816], [8.534, 1.672, 19.059], [5.862, 5.299, 21.364], [6.193, 3.551, 23.179], [0.94, 7.045, 23.179], [4.479, 7.06, 19.522], [8.632, 3.549, 23.119], [0.662, 6.948, 17.022], [3.334, 5.294, 21.177], [5.585, 3.554, 17.616], [0.616, 1.799, 21.369], [6.194, 7.05, 23.177], [7.291, 10.517, 19.27], [8.262, 4.662, 13.599], [6.343, 5.614, 14.489], [8.709, 10.347, 15.048], [-0.052, 5.294, 14.08], [8.282, 8.257, 15.662], [4.09, 1.713, 14.97], [6.934, 6.547, 16.244], [4.708, 9.196, 14.009], [1.858, 8.745, 17.139], [3.289, 8.443, 15.439], [1.73, 1.859, 17.364], [0.566, 10.468, 17.722], [2.599, 10.564, 14.671], [4.378, 6.448, 14.718], [4.389, 5.44, 17.49], [3.051, 10.082, 12.196], [0.389, 1.611, 14.712], [6.215, 0.754, 15.532], [7.005, 7.692, 13.792]]}, "notes_on_the_results": {"known_limit": "Where our DFT code holds a lanthanide's 4f shell in the core, it uses pslibrary's PAW files with an added f projector. That projector was set by agreement with VASP, so a repeat in VASP isn't wholly independent. "}, "run_times": ["melt and quench of 2 cells with the learned potential PET-MAD, 64 runs (163 atoms): 2,783 to 5,676 s each on 4 vCPUs (AMD EPYC, Intel Xeon).", "r²SCAN relaxation in our DFT code, 128 runs (163 atoms): 131 to 1,271 s each on 16 vCPUs (AMD EPYC, Intel Xeon).", "HSE06 single point in our DFT code, 4 runs (163 atoms): 660 to 1,453 s each on 16 vCPUs (Intel Xeon)."]}